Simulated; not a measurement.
{"formula": "La3RhGa3Sn2", "space_group": "P-62m", "property": "plasma frequency and Fermi velocity", "method": {"name": "r²SCAN", "program": "The DFT code and BoltzTraP2 26.3.1", "known_error": "In our tests on 28 metals, its plasma frequencies missed the measured ones by 13% in the median and were mostly too high, most of all in the magnets Fe and FeSn, at 1.7 and 2.6 times the measured."}, "notes": ["BoltzTraP2 interpolated the bands from 96 irreducible k-points. The sums over the Fermi surface are at 300 K, without spin–orbit coupling. The plasma frequency is Drude's, unscreened. All electrons are taken to have one mean free path λ, which isn't calculated. Correlations that make electrons heavier are left out."], "structure": {"cell": {"a": 7.543, "c": 4.538}, "sites": [["La", "3f", 0.3845, 0, 0], ["Rh", "1a", 0, 0, 0], ["Ga", "3g", 0.7875, 0, 0.5], ["Sn", "2d", "1/3", "2/3", 0.5]], "relaxed_in": "r²SCAN", "starting_structure": "a calculated one from the Alexandria database"}, "values": {"plasma_frequency_eV": 2.8, "rms_fermi_velocity_1e5_m_per_s": 4.3, "resistivity_times_mean_free_path_1e-16_ohm_m2": 27.9, "lowest_plasma_frequency_eV": 2.39, "highest_plasma_frequency_eV": 3.47, "resistivity_times_mean_free_path_along_best_axis_1e-16_ohm_m2": 17.0, "resistivity_times_mean_free_path_along_worst_axis_1e-16_ohm_m2": 41.1}, "ground_state": {"method": "r²SCAN", "program": "dft", "energy_above_hull_meV_per_atom": 86, "magnetic_order": "none"}, "notes_on_the_results": {"notes": ["The plasma frequency is 2.39 eV in the ab plane and 3.47 along c, with a root mean square of 2.80. On their own k-mesh, these sums have 0.40 states per eV and atom at the Fermi level.", "The resistivity times λ is 41.1 × 10⁻¹⁶ Ω m² in the ab plane and 17.0 along c, with a harmonic mean of 27.9."]}, "run_times": {"this_property": ["r²SCAN single point with band energies (9 atoms, 243 k-points, bands at 42 k-points): 42 s on 4 vCPUs (Intel Xeon).", "r²SCAN single point with band energies, 2 runs (9 atoms, 243 k-points): 18 s (bands at 96 k-points) and 47 s (bands at 320 k-points) on 16 vCPUs (Intel Xeon).", "BoltzTraP2, band interpolation and Boltzmann transport, 2 runs (9 atoms, 5 bands): 3 s (42 irreducible k-points) and 3 s (96 irreducible k-points) on 4 vCPUs (Intel Xeon).", "Together these used 21 vCPU-minutes."]}}